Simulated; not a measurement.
{"material": "Al0.75Sc0.25N with Ge on 18.8% of the cation sites and compensating vacancies on 6.25% of the cation sites, stress-free", "series": ["Wurtzites with 9 Ge on cation sites and 3 cation vacancies, in a cell of 48 formula units, stress-free: the host changes", "Al0.75Sc0.25N with 9 X on cation sites and 3 cation vacancies, in a cell of 48 formula units, stress-free: the element X changes", "Al0.75Sc0.25N with 3n Ge on cation sites and n cation vacancies, in a cell of 48 formula units, stress-free: the number n changes"], "method": "Plane-wave PAW DFT in our DFT code, with static nuclei, in a neutral periodic cell of 48 formula units, Al24Sc12Ge9N48. Structures were searched with the learned potential PET-MAD, which also proposed the steps, and relaxed on r²SCAN+rVV10's forces at the k-point (¼, ¼, ¼). Values in r²SCAN, PBEsol and LDA are each relaxed again in that functional, on its own lattice, and HSE06's are single points on the r²SCAN+rVV10 structures. Energies, gaps and charges are taken on four k-points that include Γ, after a search for lower electronic states, which also tries spin in the main method, and in the others if the gap is narrow. A gap is between the last filled and the first empty level there, a defect's included. The smooth cutoff is centred at 570 eV, or 510 eV in HSE06. The cell's size and c/a are free, and it keeps its hexagonal or cubic shape. The cations are in one fixed quasi-random arrangement. Coordinations are Hoppe's effective ones, with their weighted bond lengths. PET-MAD tried each compensating vacancy or guest anion on each site in turn, separately in each stress-free phase. The layered structure is the wurtzite's own cell, relaxed with each column's mean buckling held at zero, so it needn't be a minimum. Rock salt and zinc blende have a quasi-random arrangement of their own. Two cells' levels are lined up by the mean electrostatic potential at their N atoms. There is no vibrational, surface or interface energy.", "known_errors": ["The checks against measurements give mean differences, for r²SCAN+rVV10 unless another method is named. Our marks were set beforehand. A value's is in brackets, and changes between compositions or stresses have to be within 50% of their size, with 80% going the right way.", "The lattice constant a, against AlScN and GaScN films: 0.8% off on 13 values (mark 1%); the changes are 31% off; 9 of 9 go the right way. This met our marks.", "The ratio c/a, against AlScN, AlBN, GaScN and ZnMgO films: 0.9% off on 20 values (mark 1.5%); the changes are 33% off; 12 of 12 go the right way. This met our marks.", "The HSE06 gap, against AlScN, AlBN, AlYN and ZnMgO films: 12% off on 13 values (mark 10%); the changes are 39% off; 7 of 8 go the right way. This missed our marks.", "The dopant's share past which rock salt is lower than wurtzite, against where it first appears in films: 33% off on 4 values (mark 25%). This missed our marks. It's 49% against 35 to 40% in AlScN, 37% against 58% in ZnMgO, and 19% against 30% in AlCrN.", "Other dopants weren't checked, nor the effects of vacancies or strain.", "VASP's r²SCAN+rVV10 differs by 1% on 7 energies (of 339 meV per formula unit on average).", "In undoped crystals, on 33 energies (of 350 meV per formula unit on average), the differences from the RPA are 3% for r²SCAN+rVV10, 5% for r²SCAN, 9% for PBEsol, 6% for LDA and 4% for HSE06.", "A doped cell's stress-free phases are searched twice, the second time harder. So a lower form may remain.", "Another quasi-random arrangement of the dopants changed 36 energies between phases by 5% on average, and 27 meV per formula unit at most."], "energy_over_the_wurtzite_phase_meV_per_formula_unit": {"layered hexagonal (held flat)": {"r²SCAN+rVV10": 156.9, "r²SCAN": 166.9, "PBEsol": 120.7, "LDA": 116.1, "HSE06": 157.8, "methods_agree_on_the_sign": "yes"}, "rock salt": {"r²SCAN+rVV10": 195.2, "r²SCAN": 240.0, "PBEsol": 126.3, "LDA": 106.6, "HSE06": 219.5, "methods_agree_on_the_sign": "yes"}, "zinc blende": {"r²SCAN+rVV10": 63.5, "r²SCAN": 65.3, "PBEsol": 63.2, "LDA": 64.7, "HSE06": 72.6, "methods_agree_on_the_sign": "yes"}}, "lowest_of_these": {"r²SCAN+rVV10": "wurtzite", "r²SCAN": "wurtzite", "PBEsol": "wurtzite", "LDA": "wurtzite", "HSE06": "wurtzite"}, "changes": {"from": "AlN with Sc on 25% of the cation sites, stress-free", "the layered hexagonal (held flat) phase's energy over the wurtzite phase's, in meV per formula unit": {"r²SCAN+rVV10": 45.3, "r²SCAN": 44.6, "PBEsol": 45.9, "LDA": 49.7, "HSE06": 48.1, "methods_agree_on_the_sign": "yes"}, "the rock salt phase's energy over the wurtzite phase's, in meV per formula unit": {"r²SCAN+rVV10": 37.5, "r²SCAN": 37.6, "PBEsol": 51.8, "LDA": 53.2, "HSE06": 59.2, "methods_agree_on_the_sign": "yes"}, "the zinc blende phase's energy over the wurtzite phase's, in meV per formula unit": {"r²SCAN+rVV10": -36.3, "r²SCAN": -33.6, "PBEsol": -30.2, "LDA": -31.8, "HSE06": -31.1, "methods_agree_on_the_sign": "yes"}, "the wurtzite phase's gap, in eV": {"r²SCAN+rVV10": -1.15, "r²SCAN": -1.2, "PBEsol": -1.15, "LDA": -0.96, "HSE06": -1.19, "methods_agree_on_the_sign": "yes"}, "the wurtzite phase's last filled and first empty levels, in eV": {"HSE06": [1.11, -0.08]}}, "phases": {"wurtzite": {"search": "PET-MAD relaxed 267 starts, of which 174 kept this phase, and r²SCAN+rVV10 refined 8.", "r²SCAN+rVV10": {"a_A": 3.253, "c_A": 4.968, "c_over_a": 1.527, "mean_u": 0.4046, "least_and_most_buckling_of_a_column_A": [-0.04, 0.65], "volume_per_cation_site_A3": 22.76, "by_element": {"Al": {"coordination": 3.9, "bond_A": 1.894, "bader_charge_e": 2.5}, "Ge": {"coordination": 3.9, "bond_A": 1.867, "bader_charge_e": 2.07}, "Sc": {"coordination": 4.1, "bond_A": 2.093, "bader_charge_e": 1.9}, "N": {"coordination": 3.5, "bond_A": 1.918, "bader_charge_e": -2.11}}}, "r²SCAN": {"a_A": 3.257, "c_A": 4.983}, "PBEsol": {"a_A": 3.259, "c_A": 4.962}, "LDA": {"a_A": 3.234, "c_A": 4.915}, "gap_eV": {"r²SCAN+rVV10": 2.78, "r²SCAN": 2.77, "PBEsol": 2.28, "LDA": 2.44, "HSE06": 3.62}, "lowest_sites_found": [{"what": "cation vacancy", "bonded_sites": ["N", "N", "N", "N"], "nearest_dopant_A": 3.1, "nearest_vacancy_A": 5.6}, {"what": "cation vacancy", "bonded_sites": ["N", "N", "N", "N"], "nearest_dopant_A": 3.1, "nearest_vacancy_A": 5.9}, {"what": "cation vacancy", "bonded_sites": ["N", "N", "N", "N"], "nearest_dopant_A": 3.1, "nearest_vacancy_A": 5.6}]}, "layered hexagonal (held flat)": {"r²SCAN+rVV10": {"a_A": 3.401, "c_A": 4.322, "c_over_a": 1.271, "mean_u": 0.5, "least_and_most_buckling_of_a_column_A": [0.0, 0.0], "volume_per_cation_site_A3": 21.65, "by_element": {"Al": {"coordination": 4.3, "bond_A": 1.951, "bader_charge_e": 2.51}, "Ge": {"coordination": 4.1, "bond_A": 1.904, "bader_charge_e": 2.1}, "Sc": {"coordination": 4.8, "bond_A": 2.108, "bader_charge_e": 1.9}, "N": {"coordination": 4.0, "bond_A": 1.972, "bader_charge_e": -2.12}}}, "r²SCAN": {"a_A": 3.405, "c_A": 4.332}, "PBEsol": {"a_A": 3.41, "c_A": 4.309}, "LDA": {"a_A": 3.384, "c_A": 4.268}, "gap_eV": {"r²SCAN+rVV10": 2.42, "r²SCAN": 2.42, "PBEsol": 1.94, "LDA": 2.03, "HSE06": 3.22}, "last_filled_and_first_empty_levels'_shifts_from_the_wurtzite_phase_eV": {"HSE06": [0.49, 0.1]}}, "rock salt": {"search": "PET-MAD relaxed 211 starts, of which 211 kept this phase, and r²SCAN+rVV10 refined 10.", "r²SCAN+rVV10": {"a_A": 4.204, "volume_per_cation_site_A3": 18.58, "by_element": {"Al": {"coordination": 5.6, "bond_A": 2.046, "bader_charge_e": 2.52}, "Sc": {"coordination": 5.8, "bond_A": 2.168, "bader_charge_e": 1.91}, "Ge": {"coordination": 5.3, "bond_A": 1.994, "bader_charge_e": 2.09}, "N": {"coordination": 5.2, "bond_A": 2.062, "bader_charge_e": -2.13}}}, "r²SCAN": {"a_A": 4.211}, "PBEsol": {"a_A": 4.206}, "LDA": {"a_A": 4.171}, "gap_eV": {"r²SCAN+rVV10": 2.09, "r²SCAN": 2.11, "PBEsol": 1.64, "LDA": 1.59, "HSE06": 2.94}, "last_filled_and_first_empty_levels'_shifts_from_the_wurtzite_phase_eV": {"HSE06": [0.23, -0.45]}, "lowest_sites_found": [{"what": "cation vacancy", "bonded_sites": ["N", "N", "N", "N", "N", "N"], "nearest_dopant_A": 3.0, "nearest_vacancy_A": 3.0}, {"what": "cation vacancy", "bonded_sites": ["N", "N", "N", "N", "N", "N"], "nearest_dopant_A": 3.0, "nearest_vacancy_A": 6.6}, {"what": "cation vacancy", "bonded_sites": ["N", "N", "N", "N", "N", "N"], "nearest_dopant_A": 3.0, "nearest_vacancy_A": 3.0}]}, "zinc blende": {"search": "PET-MAD relaxed 211 starts, of which 211 kept this phase, and r²SCAN+rVV10 refined 4.", "r²SCAN+rVV10": {"a_A": 4.489, "volume_per_cation_site_A3": 22.62, "by_element": {"Al": {"coordination": 3.9, "bond_A": 1.896, "bader_charge_e": 2.49}, "Sc": {"coordination": 3.9, "bond_A": 2.082, "bader_charge_e": 1.89}, "Ge": {"coordination": 3.9, "bond_A": 1.872, "bader_charge_e": 2.02}, "N": {"coordination": 3.5, "bond_A": 1.918, "bader_charge_e": -2.1}}}, "r²SCAN": {"a_A": 4.497}, "PBEsol": {"a_A": 4.493}, "LDA": {"a_A": 4.456}, "gap_eV": {"r²SCAN+rVV10": 2.32, "r²SCAN": 2.35, "PBEsol": 1.87, "LDA": 1.9, "HSE06": 3.02}, "last_filled_and_first_empty_levels'_shifts_from_the_wurtzite_phase_eV": {"HSE06": [0.31, -0.29]}, "lowest_sites_found": [{"what": "cation vacancy", "bonded_sites": ["N", "N", "N", "N"], "nearest_dopant_A": 3.2, "nearest_vacancy_A": 3.2}, {"what": "cation vacancy", "bonded_sites": ["N", "N", "N", "N"], "nearest_dopant_A": 3.2, "nearest_vacancy_A": 3.2}, {"what": "cation vacancy", "bonded_sites": ["N", "N", "N", "N"], "nearest_dopant_A": 3.2, "nearest_vacancy_A": 3.2}]}}, "r²SCAN+rVV10_structure_of_the_wurtzite_phase": {"cell_A": [[9.758, 0.0, 0.0], [0.0, 11.268, 0.0], [0.0, 0.0, 9.935]], "fractional_positions": {"Al": "0.0039 0.0046 0.0060; 0.1555 0.2483 0.0046; 0.9988 0.1647 0.2539; 0.1672 0.4099 0.2506; 0.0005 0.0027 0.5088; 0.9939 0.1653 0.7582; 0.0017 0.5009 0.0031; 0.1610 0.9189 0.2613; 0.9914 0.4945 0.5052; 0.1690 0.7552 0.5136; 0.9955 0.6652 0.7538; 0.1607 0.9215 0.7501; 0.3302 0.1730 0.2686; 0.4996 0.4023 0.2787; 0.5056 0.7583 0.0001; 0.5126 0.9207 0.2566; 0.5100 0.7514 0.5060; 0.5081 0.9148 0.7485; 0.8352 0.2456 0.0060; 0.6630 0.1603 0.2591; 0.8269 0.2488 0.5003; 0.8430 0.7451 0.0075; 0.8417 0.9193 0.2200; 0.6805 0.5058 0.5057", "Ge": "0.1448 0.2529 0.5023; 0.1572 0.4158 0.7627; 0.0073 0.6684 0.2584; 0.6804 0.0002 0.5083; 0.6640 0.1668 0.7521; 0.8351 0.4176 0.7611; 0.6543 0.4992 0.0000; 0.8377 0.7559 0.5097; 0.6828 0.6708 0.7558", "Sc": "0.1524 0.7572 0.9866; 0.3356 0.0016 0.0050; 0.4898 0.2642 0.9801; 0.3337 0.9921 0.4839; 0.3192 0.1574 0.7269; 0.4982 0.4135 0.7093; 0.3362 0.6594 0.2059; 0.3266 0.5063 0.4715; 0.3367 0.6630 0.7620; 0.6840 0.9961 0.9864; 0.8349 0.4117 0.2449; 0.6672 0.6661 0.2505", "N": "0.0094 0.0066 0.2012; 0.1605 0.2488 0.1970; 0.9894 0.1688 0.4452; 0.1352 0.4074 0.4396; 0.0297 0.0224 0.6874; 0.1360 0.2650 0.6911; 0.9920 0.1662 0.9478; 0.1349 0.4029 0.9425; 0.0150 0.5107 0.1932; 0.1524 0.7578 0.2001; 0.0010 0.6631 0.4517; 0.1462 0.9077 0.4476; 0.9939 0.4977 0.6978; 0.1513 0.7523 0.7079; 0.9816 0.6522 0.9384; 0.1580 0.9311 0.9398; 0.3362 0.9996 0.2291; 0.4985 0.2451 0.2101; 0.2983 0.1705 0.4597; 0.5194 0.4368 0.4679; 0.3386 0.9733 0.6956; 0.5010 0.2389 0.7341; 0.3098 0.1714 0.9407; 0.5147 0.4344 0.9176; 0.3343 0.4831 0.2518; 0.5106 0.7663 0.1885; 0.3377 0.6921 0.4598; 0.5311 0.9098 0.4475; 0.3027 0.4929 0.6899; 0.5267 0.7477 0.6979; 0.3401 0.6847 0.9705; 0.5093 0.9102 0.9348; 0.6693 0.0009 0.1994; 0.8318 0.2373 0.1938; 0.6905 0.1502 0.4440; 0.8317 0.4154 0.4524; 0.6595 0.0102 0.6955; 0.8277 0.2565 0.6970; 0.6808 0.1749 0.9387; 0.8301 0.4181 0.9544; 0.6504 0.4899 0.1878; 0.8501 0.7435 0.2017; 0.6802 0.6703 0.4574; 0.8405 0.9128 0.4460; 0.6927 0.5104 0.6966; 0.8398 0.7378 0.6929; 0.6744 0.6675 0.9500; 0.8570 0.9038 0.0016"}}, "run_times": ["one phase's search with PET-MAD, and its r²SCAN+rVV10 relaxations in our DFT code, 6 runs (93 atoms): 587 to 1,740 s each on 8 vCPUs (AMD EPYC).", "one route's r²SCAN+rVV10 relaxations and elastic bands in our DFT code, with starts and steps from PET-MAD (93 atoms): 887 s on 8 vCPUs (AMD EPYC).", "r²SCAN+rVV10 single points in our DFT code, with a search for lower electronic states and Bader charges (93 atoms): 387 s on 16 vCPUs (AMD EPYC).", "the phases, bands and saddle relaxed again in r²SCAN, in our DFT code, with steps from PET-MAD (93 atoms): 656 s on 8 vCPUs (AMD EPYC).", "r²SCAN single points in our DFT code, with a search for lower electronic states (93 atoms): 121 s on 16 vCPUs (AMD EPYC).", "the phases, bands and saddle relaxed again in PBEsol, in our DFT code, with steps from PET-MAD (93 atoms): 616 s on 8 vCPUs (AMD EPYC).", "PBEsol single points in our DFT code, with a search for lower electronic states (93 atoms): 60 s on 16 vCPUs (AMD EPYC).", "the phases, bands and saddle relaxed again in LDA, in our DFT code, with steps from PET-MAD (93 atoms): 522 s on 8 vCPUs (AMD EPYC).", "LDA single points in our DFT code, with a search for lower electronic states (93 atoms): 47 s on 16 vCPUs (AMD EPYC).", "HSE06 single points in our DFT code, with a search for lower electronic states (93 atoms): 35 s on one H200."]}